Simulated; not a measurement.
{"formula": "Rb3PdH5", "space_group": "P4/mbm", "property": "point defect", "of": {"defect": "Cd on Rb's site", "site": ["Rb", "4h", 0.1841, 0.6841, 0.5]}, "method": {"name": "HSE06 supercell at one k-point, with the atoms held where r²SCAN left them after a search in PBEsol, and corrected for its size", "program": "VASP 6.6.1, with our DFT code for the band gap and the permittivities, and pydefect 0.10.1 for the correction"}, "notes": ["Only the nearest neighbours are listed, so longer bonds may be left out.", "In such a compound of Pd, HSE06's gap may be too wide as well as too narrow, and the levels' depths err with it.", "The remaining notes are on the crystal's structure and ground state.", "The gap in r²SCAN is typically 20 to 30% too narrow, by our tests."], "structure": {"cell": {"a": 7.727, "c": 6.024}, "sites": [["Rb", "2a", 0, 0, 0], ["Rb", "4h", 0.1841, 0.6841, 0.5], ["Pd", "2d", 0, 0.5, 0], ["H", "2b", 0, 0, 0.5], ["H", "8k", 0.3922, 0.8922, 0.1911]], "relaxed_in": "r²SCAN", "starting_structure": "a measured one, of the deuterated compound, from the Crystallography Open Database"}, "values": {"host_band_gap_eV": 3.8, "stable_charges": [1, -1], "transition_levels": [{"charges": "+1/-1", "above_valence_band_eV": 2.54, "below_conduction_band_eV": 1.26}]}, "ground_state": {"method": "r²SCAN", "program": "our DFT code", "energy_above_hull_meV_per_atom": 0, "magnetic_order": "none"}, "notes_on_the_results": {"notes": ["Charges from +1 to −1 were calculated, in a supercell of 54 atoms whose images lie 9.8 Å apart. There, at one mean-value k-point, away from Γ, VASP relaxed 13 defect structures with PBEsol, and then, with r²SCAN, the best at each charge that the defect held. A relaxation stops, often at its first step in the second functional, once it is predicted to gain under 4 meV more in the first or 8 meV in the second, and that gain is counted. One that runs out of steps may have up to 50 meV left. The size correction (after Kumagai and Oba) uses a static permittivity of 7.9 to 8.9 by axis. Of two sites it is on the one that is lowest at a charge of +1, by 0.17 eV in PBEsol. Its other charges were started only there, and on another site its levels may differ.", "VASP then ran HSE06 on three of the defect's structures and on the perfect cell, with the atoms held. Those are the states that were stable in r²SCAN or might become so, and the hybrid hasn't tested any other charge. The valence-band top is the perfect cell's highest level, moved by r²SCAN's step from its k-point to the true top, and the gap of 3.8 eV is HSE06's by our DFT code.", "As the Fermi level rises through the gap, the defect's charge goes from +1 to −1. (+1/−1) lies 2.54 eV above the valence-band top and 1.26 eV below the conduction-band bottom. It takes more than one electron at once (negative U), and there the charge 0 lies 0.39 eV higher.", "Counting from the valence-band top, the study from r²SCAN's energies, in the same gap, has (+1/−1) at 2.48 eV.", "At a charge of +1, it has 5 H at 1.83 to 2.27 Å, where Rb had 8 H at 2.83 to 2.98 Å (of which 3 H are now 3.57 to 3.90 Å away), and lies 0.8 Å off the site, and 2 H atoms have moved 1.1 Å towards the defect's site. At a charge of −1, it has 5 H at 2.73 to 3.17 Å and 1 Pd at 2.89 Å, where Rb had 8 H at 2.83 to 2.98 Å (of which 3 H are now 3.67 to 3.75 Å away), and lies 0.8 Å off the site, and 4 H atoms have moved 0.7 to 0.8 Å off their sites."], "on_the_method": {"known_error": "Twenty donors' levels were 0.13 eV from measured ones on average, but the eight deeper than 0.1 eV were 0.3 off and the worst 1.2."}}, "run_times": {"this_property": ["Our DFT code, r²SCAN single point (18 atoms, 36 k-points): 14 s on 4 vCPUs (Intel Xeon).", "Our DFT code, HSE06 single point with band energies (18 atoms, 3×3×3 k-mesh, bands at 2 k-points): 23 s on 16 vCPUs (AMD EPYC).", "Our DFT code, r²SCAN single point with band energies (18 atoms, 54 k-points, bands at 4 k-points): 17 s on 4 vCPUs (Intel Xeon).", "Our DFT code, r²SCAN DFPT Γ-point phonons, permittivity and Born charges with their ground state (18 atoms, 36 k-points, further k-points of its own for the field's response): 17 s on 16 vCPUs (AMD EPYC).", "pydefect, finite-size charge corrections, 13 runs: 2 to 3 s each on 4 vCPUs (AMD EPYC), summing to 27 s.", "Its runs, timed or not, include those on the perfect crystal, and the semilocal search for the defect's structures."]}}